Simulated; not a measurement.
{"formula": "CsRbAs", "space_group": "Pmma", "property": "band gap", "method": {"name": "HSE06, without phonons or spin–orbit coupling", "program": "dft", "known_error": "We have no test on such magnets, and in our tests on 44 magnetic insulators of 3d metals HSE06 missed the measured gap by 0.7 eV on average."}, "notes": ["Coordinates of k are in the reciprocal axes of the conventional cell."], "caution": "The crystal's structure or ground state is in some doubt; see the notes after the results.", "structure": {"cell": {"a": 14.935, "b": 5.617, "c": 9.172}, "sites": [["Cs", "2e", 0.25, 0, 0.1194], ["Cs", "4i", 0.0428, 0, 0.7911], ["Rb", "2f", 0.25, 0.5, 0.7825], ["Rb", "4j", 0.1259, 0.5, 0.4095], ["As", "2e", 0.25, 0, 0.5313], ["As", "4j", 0.0766, 0.5, 0.039]], "relaxed_in": "r²SCAN+rVV10", "starting_structure": "a calculated one from the Alexandria database"}, "values": {"band_gap_eV": 0.21, "gap_type": "direct", "valence_top_at": "zone-boundary point k = (0, 0.5, 0)", "conduction_bottom_at": "zone-boundary point k = (0, 0.5, 0)", "least_direct_gap_eV": 0.21, "sizes_of_the_largest_moments_within_atomic_spheres_μB": {"As": 0.15}}, "ground_state": {"method": "r²SCAN+rVV10", "program": "dft", "energy_above_hull_meV_per_atom": 48, "band_gap_eV": 0.0, "magnetic_order": "ferromagnetic", "kind_of_order_is_decided_in_this_method": false}, "notes_on_the_results": {"notes": ["Both edges belong to the minority spin.", "The remaining notes are on the crystal's structure and ground state.", "The magnetic order is undecided, since a rougher run with opposed spins, which are slight within the atomic spheres, ended near or below parallel spins and wasn't followed up. DFT often gives a metal weak moments that the real one lacks, so this one's may not be real."]}, "run_times": {"this_property": ["HSE06 single point with band energies, 2 runs (18 atoms, 18 k-points, spin-polarised): 76 s (bands at 5 k-points) and 92 s (bands at 12 k-points) on 32 vCPUs (Intel Xeon)."]}}